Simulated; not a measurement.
{"material": "A free film of polar orthorhombic (Pca2₁) ZrO2 with (011) faces, 8 layers of cations thick, at its crystal's own lattice, with 4 × (H2O taken up) on each face of the cell", "series": ["A free film of polar orthorhombic (Pca2₁) ZrO2 with (011) faces, 8 layers of cations thick, at its crystal's own lattice, with both faces ended alike. What changes is the ending.", "A free film of a compound in the phase polar orthorhombic (Pca2₁) with (011) faces, 8 layers of cations thick, at its crystal's own lattice, with 4 × (H2O taken up) on each face of the cell. What changes is the compound.", "A free film of ZrO2 with faces that come from the fluorite cube's {110}, 8 layers of cations thick, at its crystal's own lattice, with 4 × (H2O taken up) on each face of the cell. What changes is the phase and its face.", "A free film of polar orthorhombic (Pca2₁) ZrO2 with (011) faces, 8 layers of cations thick, at its crystal's own lattice, with n × (H2O taken up) on each face of the cell. What changes is the number n.", "A free film of polar orthorhombic (Pca2₁) ZrO2 with (011) faces, 8 layers of cations thick, at its crystal's own lattice, with 4 × (H2O taken up) on each face of the cell. What changes is what cancels the polarisation's bound charge."], "method": "Plane-wave PAW DFT in VASP 6.6.1, with static nuclei and a 600 eV cutoff, on a neutral periodic film of Zr16O40H16 with 14 Å of vacuum and a dipole correction. It was cut from the crystal's r²SCAN+rVV10 structure (indexed on a cell of 5.273, 5.062 and 5.085 Å at 90.0°, 90.0° and 90.0°), with a face of 5.273 × 7.175 Å at 90.0°. Energies are on a 2×1 k-mesh that is shifted off Γ. Levels are on a 2×2 one with Γ, which can miss a band's edge, and so are HSE06's energies, as differences from r²SCAN+rVV10's. One-shot HSE06 is HSE06's energy and levels on r²SCAN+rVV10's orbitals, without self-consistency. There is no vibrational energy, substrate or electrode. The learned potential PET-MAD, with an electrostatic term of ours, relaxed 1570 arrangements of a face on 1 cut of the crystal, with the inside held, and then 48 whole films. With its steps, r²SCAN+rVV10 relaxed 3 structures, and this is the lowest that keeps the phase. The others ended +0.02 and +0.06 eV from it. No larger cell was searched, and no other phase unless the film fell into it. Every atom was free, with no symmetry. The other functionals' values are single points on that structure and on its crystal's. By our own marks, a film keeps its phase if at most a twentieth of its middle layers' bonds break, as few are new, and as vectors they lie within 0.35 Å of the crystal's on average. A bond that moves by over 1.2 Å counts as broken.", "known_errors": ["r²SCAN+rVV10's adsorption energies of water, with no vibrations, against 10 heats measured on oxides' powders: 39% off on average (our mark is 25%), and 10 are too large in size; the changes between them are 59% off (mark 50%), and 26 of 33 go the right way. This missed our marks.", "r²SCAN+rVV10's adsorption energies of water and ammonia, with no vibrations, against 6 from thermal desorption off single faces of TiO2 and MgO: 24% off on average (our mark is 25%), and 5 are too large in size; the changes between them are 40% off (mark 50%), and 6 of 6 go the right way. This met our marks.", "r²SCAN+rVV10's surface energies with water, against 7 measured on powders: 62% off on average (our mark is 25%), and 0 are too large in size; the changes between them are 92% off (mark 50%), and 13 of 17 go the right way. This missed our marks.", "The crystals' ionisation energies in HSE06, one-shot or self-consistent, against 9 from photoemission on oxides and GaN: 7% off on average (our mark is 10%), and 3 are too large in size; the changes between them are 71% off (mark 50%), and 24 of 27 go the right way. This missed our marks.", "A search with twice the effort, from another seed, found a lower form, by over 0.02 J/m², in 3 of 34 films with an ending or moved ions that keep their phase. The largest gain was 0.09 J/m², or 8% of their mean surface energy.", "The records give the forms so found, but a film with no such start may have missed as much.", "With hydrogen on the faces, the levels depend on which of several nearly tied arrangements is lowest. In 33 of our first 94 watered films with several forms, those within 0.1 eV of each other differed by over 0.5 eV in the vacuum's step, and by up to 1.9 eV, or 30% of an ionisation energy.", "In PBEsol, Quantum ESPRESSO's energies for each area differ from VASP's by 1.1% on average, in 82 of our bare films.", "On average over the 319 of our bare ZrO2 films that had both, one-shot HSE06 differs from self-consistent HSE06 by 0.2% in the energy for each area, +0.05 eV (+0.6%) in the ionisation energy and +0.12 eV (+2.4%) in the gap."], "doubts": ["Some of these results are doubtful; see the notes after them."], "thickness_at_the_crystal's_density_nm": 1.43, "r²SCAN+rVV10_phase": "Of the 81 bonds that its middle has as cut, it has broken 0, and it has made 1 new. As vectors they lie 0.16 Å from the crystal's. The coordination there is 6.5. So it keeps its phase.", "energies": {"about": "The film's energy over that of its crystal and the gases, for the area of its two faces, so it's their mean. The cell takes up 8 H2O, as free molecules at 0 K.", "excess_energy_J_per_m2": {"r²SCAN+rVV10": -0.324, "r²SCAN": -0.339, "PBEsol": -0.432, "LDA": -0.835, "one-shot HSE06": -0.21}, "the_compound's_usual_phase": "monoclinic (P2₁/c)", "the_film's_energy_over_that_phase's_crystal_and_the_gases_meV_per_cation": {"r²SCAN+rVV10": -60.9, "r²SCAN": -50.1, "PBEsol": -75.4, "LDA": -206.4, "one-shot HSE06": 0.3}, "its_own_crystal's_part_of_that_meV_per_cation": {"r²SCAN+rVV10": 34.8, "r²SCAN": 50.0, "PBEsol": 52.3, "LDA": 40.1, "one-shot HSE06": 62.4}, "coverage": "10.57 × (H2O taken up) per nm²", "energy_of_the_change_from_the_bare_film_eV": {"for": "each (H2O taken up)", "r²SCAN+rVV10": -1.335, "r²SCAN": -1.198, "PBEsol": -1.184, "LDA": -1.557, "one-shot HSE06": -1.049, "methods_agree_on_the_sign": "yes"}}, "r²SCAN+rVV10_stress": {"about": "The film's stress beyond its crystal's, as the mean of its two faces. It's positive where a face would shrink, and x is along the cell's first axis.", "excess_stress_N_per_m": {"xx": -1.16, "yy": -1.92, "xy": -0.11}}, "r²SCAN+rVV10_polarisation": {"the_crystal's_bound_charge_by_formal_charges": "0.91 e on each face of the cell (39 μC/cm²), positive on the bottom", "cations'_mean_shift_against_the_anions_along_x_y_and_the_normal_A": {"in_the_crystal": [0.0, 0.205, -0.204], "in_the_film's_middle": [0.001, 0.195, -0.062]}, "about_that_shift": "The film's is the crystal's, plus the mean change in each middle cation's offset from the centre of the 8 anions that are its nearest in the unstrained crystal.", "that_shift_in_the_middle_along_the_crystal's_as_percent_of_it": 63}, "levels_eV": {"the_top's_vacuum_over_the_bottom's": {"r²SCAN+rVV10": 0.87, "r²SCAN": 0.87, "PBEsol": 0.68, "LDA": 0.68}, "about_the_edges": "Against the vacuum beside each face. The film's own edges are its last filled and first empty levels, wherever in the film they lie. The crystal's edges are those of the bulk, placed by the mean potential at the middle layers' cations, so they leave out surface states and confinement.", "the_film's_own_edges": {"r²SCAN+rVV10": {"top": {"ionisation_energy": 6.06, "electron_affinity": 2.99}, "bottom": {"ionisation_energy": 5.19, "electron_affinity": 2.12}, "gap": 3.07}, "one-shot HSE06": {"top": {"ionisation_energy": 6.82, "electron_affinity": 2.51}, "bottom": {"ionisation_energy": 5.95, "electron_affinity": 1.64}, "gap": 4.32}}, "the_crystal's_edges": {"r²SCAN+rVV10": {"top": {"ionisation_energy": 6.72, "electron_affinity": 2.34}, "bottom": {"ionisation_energy": 5.85, "electron_affinity": 1.47}, "gap": 4.38}, "one-shot HSE06": {"top": {"ionisation_energy": 7.47, "electron_affinity": 1.86}, "bottom": {"ionisation_energy": 6.6, "electron_affinity": 0.99}, "gap": 5.61}}, "change_in_the_crystal's_ionisation_energy_from_the_bare_film_as_the_faces'_mean": {"r²SCAN+rVV10": 0.1, "one-shot HSE06": 0.09, "methods_agree_on_the_sign": "yes"}}, "r²SCAN+rVV10_structure": {"about": "Coordinations are Hoppe's effective ones, with their weighted bond lengths. An anion's charge is Bader's, with its hydrogens'. A face's anions are those down to 1.2 Å under its outer layer of cations.", "space_group_within_0.05_A": "P1", "its_cut_leaves_two_like_faces": false, "the_crystal": {"coordination": 6.8, "bond_A": 2.148, "bader_charge_e": 2.68, "anions": ["4 O on 3 cations at 2.12 Å, -1.33 e", "4 O on 4 cations at 2.19 Å, -1.35 e"]}, "layers_of_cations_from_the_top": {"coordination": [6.5, 6.6, 6.5, 6.4, 6.4, 6.5, 6.8, 6.5], "bond_A": [2.133, 2.137, 2.138, 2.131, 2.134, 2.136, 2.147, 2.132], "bader_charge_e": [2.7, 2.68, 2.68, 2.68, 2.68, 2.68, 2.69, 2.68]}, "spacings_between_them_A": [1.797, 1.782, 1.801, 1.817, 1.798, 1.863, 1.633], "their_changes_from_the_crystal's_percent": [0.2, -0.6, 0.4, 1.3, 0.2, 3.9, -8.9], "each_face's_anions_and_any_foreign_ones_inside": {"top": ["2 O on 3 cations at 2.08 Å, -1.28 e", "2 OH on 1 cation at 2.08 Å, -0.67 e", "2 OH on 2 cations at 2.17 Å, -0.71 e", "1 OH2 on 0 cations, -0.01 e", "1 OH2 on 1 cation at 2.29 Å, +0.01 e"], "bottom": ["2 O on 3 cations at 2.09 Å, -1.31 e", "2 OH on 1 cation at 2.12 Å, -0.70 e", "1 OH on 2 cations at 2.19 Å, -0.72 e", "1 OH on 3 cations at 2.27 Å, -0.70 e", "1 OH2 on 0 cations, +0.00 e", "1 OH2 on 1 cation at 2.36 Å, -0.00 e"]}, "cell_A": [[5.273, 0.0, 0.0], [0.0, 7.175, 0.0], [0.0, 0.0, 33.7]], "fractional_positions": {"H": "0.4713 0.9415 0.7927; 0.5017 0.8456 0.7508; 0.2629 0.1436 0.7394; 0.6640 0.1119 0.7347; 0.6954 0.5775 0.7332; 0.0275 0.2409 0.7186; 0.8380 0.9989 0.6868; 0.1902 0.9346 0.6805; 0.6798 0.7119 0.2766; 0.6657 0.2690 0.2588; 0.5119 0.9330 0.2401; 0.8690 0.7894 0.2322; 0.2680 0.8232 0.2273; 0.3664 0.4112 0.2231; 0.9376 0.4665 0.2197; 0.4513 0.2213 0.2073", "O": "0.4513 0.9641 0.7648; 0.5966 0.6793 0.7230; 0.2166 0.2477 0.7221; 0.7329 0.1831 0.7125; 0.3735 0.9578 0.6778; 0.8824 0.9004 0.6671; 0.2816 0.4981 0.6643; 0.7584 0.4532 0.6581; 0.1507 0.2126 0.6253; 0.6410 0.1468 0.6137; 0.2308 0.7514 0.6123; 0.7360 0.7165 0.6063; 0.3550 0.4694 0.5702; 0.8630 0.4014 0.5612; 0.2720 0.0016 0.5584; 0.7758 0.9641 0.5522; 0.1492 0.7206 0.5172; 0.6454 0.6575 0.5069; 0.2272 0.2508 0.5045; 0.7248 0.2162 0.5003; 0.3633 0.9684 0.4652; 0.8662 0.9100 0.4519; 0.2887 0.5017 0.4508; 0.7847 0.4667 0.4474; 0.1419 0.2206 0.4129; 0.6315 0.1517 0.3982; 0.2300 0.7548 0.3978; 0.7294 0.7156 0.3921; 0.3315 0.4763 0.3513; 0.8616 0.3902 0.3501; 0.2680 0.0139 0.3463; 0.7705 0.9730 0.3352; 0.1802 0.7426 0.3021; 0.6729 0.6222 0.2984; 0.2648 0.2438 0.2906; 0.7691 0.2424 0.2827; 0.8030 0.8981 0.2460; 0.0538 0.5324 0.2368; 0.3206 0.9455 0.2365; 0.5185 0.3407 0.2154", "Zr": "0.4725 0.2499 0.6674; 0.5464 0.7050 0.6630; 0.0301 0.4905 0.6163; 0.9748 0.9785 0.6073; 0.4719 0.7443 0.5602; 0.5304 0.2287 0.5577; 0.9758 0.4775 0.5058; 0.0303 0.9957 0.5052; 0.4796 0.2420 0.4525; 0.5365 0.7303 0.4506; 0.0317 0.4971 0.4016; 0.9689 0.9877 0.3949; 0.4717 0.7584 0.3469; 0.5363 0.2354 0.3390; 0.0424 0.4795 0.2985; 0.0464 0.0075 0.2904"}}, "notes_on_the_results": {"doubts": ["By formal charges, the crystal's polarisation and any moved ions leave over 11 μC/cm² on each face. So its energy and stress include those of the field and the changed polarisation throughout it, and aren't its faces' own.", "The bare film that its change counts from is only metastable, 0.37 J/m² over one that has left the phase, in r²SCAN+rVV10.", "Some of its molecules are on no cation, and can turn at little cost, so its levels and the vacuum's step are those of just one of many nearly tied arrangements."]}, "run_times": ["a crystal's r²SCAN+rVV10 relaxation in VASP, with steps from PET-MAD, 10 runs (12 to 24 atoms): 274 to 1,537 s each on 16 vCPUs (AMD EPYC, Intel Xeon).", "a search of the faces with the learned potential PET-MAD, 5 runs (48 to 72 atoms): 338 to 1,534 s each on 16 vCPUs (AMD EPYC, Intel Xeon).", "a film's r²SCAN+rVV10 relaxation in VASP, with steps from PET-MAD, 10 runs (48 to 72 atoms): 607 to 2,291 s each on 16 vCPUs (AMD EPYC, Intel Xeon).", "relaxations with the learned potential PET-MAD, 2 runs (48 to 72 atoms): 40 to 53 s each on 8 vCPUs (Intel Xeon).", "a film's single points in VASP, in r²SCAN+rVV10, r²SCAN, PBEsol and the LDA, with Bader's charges by critic2, 2 runs (48 to 72 atoms): 622 to 900 s each on 16 vCPUs (AMD EPYC, Intel Xeon).", "a film's one-shot HSE06 single point in VASP, after one in r²SCAN+rVV10, 2 runs (48 to 72 atoms): 748 to 1,297 s each on 16 vCPUs (AMD EPYC).", "a crystal's single points in VASP, in r²SCAN+rVV10, r²SCAN, PBEsol and the LDA, with Bader's charges by critic2 (12 atoms): 174 s on 8 vCPUs (AMD EPYC).", "a crystal's one-shot HSE06 single point in VASP, after one in r²SCAN+rVV10, 3 runs (12 atoms): 171 to 197 s each on 8 vCPUs (AMD EPYC).", "a crystal's single points in VASP, in r²SCAN+rVV10, r²SCAN, PBEsol and the LDA, with Bader's charges by critic2, 2 runs (12 atoms): 179 to 240 s each on 16 vCPUs (AMD EPYC).", "a film's HSE06 single point in VASP, after one in r²SCAN+rVV10 (48 atoms): 6,086 s on 32 vCPUs (AMD EPYC).", "a crystal's HSE06 single point in VASP, after one in r²SCAN+rVV10 (12 atoms): 850 s on 32 vCPUs (AMD EPYC).", "a crystal's r²SCAN+rVV10 relaxation in VASP, with steps from PET-MAD, 2 runs (12 atoms): 330 to 446 s each on 8 vCPUs (Intel Xeon).", "a molecule's r²SCAN+rVV10 relaxation in VASP, and its single points in the other functionals (3 atoms): 457 s on 16 vCPUs (AMD EPYC)."]}